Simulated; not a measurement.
{"formula": "RbEu2F8", "space_group": "C2/m", "property": "band gap", "method": {"name": "HSE06, without phonons or spin–orbit coupling", "program": "dft", "known_error": "In our tests HSE06 left no gap in two magnets that are measured to have one of about 1 eV or more."}, "notes": ["The calculation keeps the crystal's symmetry, so it could miss a gap that needs orbitals or charges to order, or atoms to pair.", "The remaining notes are on the crystal's structure and ground state.", "r²SCAN can make the volume of a compound of divalent Eu 5% too small. It also binds trivalent Eu too weakly, by about 0.6 eV for each Eu atom beyond its usual error, in our test against measurement.", "r²SCAN can choose the wrong magnetic order in a metal."], "caution": "The crystal's structure or ground state is in some doubt; see the notes after the results.", "structure": {"cell": {"a": 6.965, "b": 10.933, "c": 4.371, "beta": 97.29}, "sites": [["Rb", "2a", 0, 0, 0], ["Eu", "4h", 0, 0.3263, 0.5], ["F", "4g", 0, 0.2732, 0], ["F", "4i", 0.4025, 0, 0.2413], ["F", "8j", 0.1895, 0.1473, 0.5642]], "relaxed_in": "r²SCAN", "starting_structure": "a guess, made by putting other elements into another crystal's structure, and relaxing or resizing it with learned potentials"}, "values": {"band_gap_eV": 0.0}, "ground_state": {"method": "r²SCAN", "program": "dft", "energy_above_hull_meV_per_atom": 1, "band_gap_eV": 0.0, "magnetic_order": "antiferromagnetic"}, "notes_on_the_results": {"notes": ["The bands touch, cross or nearly do, so any gap is under 0.05 eV.", "The band edges aren't followed once the gap has closed, so how far the bands overlap or have crossed is unknown.", "The remaining notes are on the crystal's structure and ground state.", "Its Eu has a moment of about 6 μB, which marks it as trivalent, or nearly so. The real trivalent ion has no moment in its ground state, since its orbital moment, which is left out here, cancels its spin. r²SCAN also puts its one empty majority-spin 4f level at or just above the Fermi level, which closes any real gap or makes it far too narrow.", "Against the structure on which the magnetic orders were first compared, the lowest one's relaxation strains the crystal by up to 1.1%.", "The ground state's Fermi level lies about 0.1 eV below a gap of about 0.5 eV, with 2 holes between them for every 22 atoms. r²SCAN puts europium's filled 4f states too high, which often closes a gap. In that functional the crystal's electrons nearly fill whole bands, so the real one may well be a semiconductor."]}, "run_times": {"this_property": ["HSE06 single point with band energies (22 atoms, 45 k-points, bands at 7 k-points, spin-polarised): 52 s on 16 vCPUs (AMD EPYC).", "HSE06 single point with band energies (22 atoms, 45 k-points, bands at 7 k-points, spin-polarised): 1.8 min on 32 vCPUs (Intel Xeon).", "PBEsol+U single point, 2 runs (22 atoms, 12 k-points, spin-polarised): 7 to 8 s each on 4 vCPUs (AMD EPYC).", "PBEsol+U search for the lowest filling of the orbitals (22 atoms, 12 k-points, spin-polarised, light settings): 10 min on 4 vCPUs (Intel Xeon).", "Together these used 1.9 vCPU-hours."]}}